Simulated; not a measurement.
{"formula": "Ti4C3Sb", "space_group": "P6_3/mmc", "property": "plasma frequency and Fermi velocity", "method": {"name": "r²SCAN", "program": "The DFT code and BoltzTraP2 26.3.1", "known_error": "In our tests on 28 metals, its plasma frequencies missed the measured ones by 13% in the median and were mostly too high, most of all in the magnets Fe and FeSn, at 1.7 and 2.6 times the measured."}, "notes": ["BoltzTraP2 interpolated the bands from 96 irreducible k-points. The sums over the Fermi surface are at 300 K, without spin–orbit coupling. The plasma frequency is Drude's, unscreened. All electrons are taken to have one mean free path λ, which isn't calculated. Correlations that make electrons heavier are left out."], "values": {"plasma_frequency_eV": 4.13, "rms_fermi_velocity_1e5_m_per_s": 5.46, "resistivity_times_mean_free_path_1e-16_ohm_m2": 17.5, "lowest_plasma_frequency_eV": 2.59, "highest_plasma_frequency_eV": 4.71, "resistivity_times_mean_free_path_along_best_axis_1e-16_ohm_m2": 13.9, "resistivity_times_mean_free_path_along_worst_axis_1e-16_ohm_m2": 36.6}, "structure": {"cell": {"a": 3.145, "c": 23.22}, "sites": [["Ti", "4e", 0, 0, 0.1533], ["Ti", "4f", "1/3", "2/3", 0.0512], ["C", "2a", 0, 0, 0], ["C", "4f", "1/3", "2/3", 0.6082], ["Sb", "2c", "1/3", "2/3", 0.25]], "relaxed_in": "r²SCAN", "starting_structure": "a calculated one from the Open Quantum Materials Database"}, "ground_state": {"method": "r²SCAN", "program": "dft", "energy_above_hull_meV_per_atom": 4, "magnetic_order": "none"}, "notes_on_the_results": {"notes": ["The plasma frequency is 4.71 eV in the ab plane and 2.59 along c, with a root mean square of 4.13. On their own k-mesh, these sums have 0.27 states per eV and atom at the Fermi level.", "The resistivity times λ is 13.9 × 10⁻¹⁶ Ω m² in the ab plane and 36.6 along c, with a harmonic mean of 17.5."]}, "run_times": {"this_property": ["r²SCAN single point with band energies, 3 runs (16 atoms, 294 k-points): from 11 s (bands at 54 k-points) to 18 s (bands at 320 k-points) on 16 vCPUs (AMD EPYC), summing to 40 s.", "BoltzTraP2, band interpolation and Boltzmann transport, 2 runs (16 atoms, 9 bands): 6 s (54 irreducible k-points) and 6 s (96 irreducible k-points) on 4 vCPUs (AMD EPYC).", "Together these used 11 vCPU-minutes."]}}